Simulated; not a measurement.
{"formula": "Pd3S", "space_group": "Cmcm", "property": "dilute substitutional solute", "of": {"solute": "Al"}, "method": {"name": "r²SCAN supercell, relaxed in a fixed cell and corrected for its strain", "program": "dft", "known_error": "In pure non-magnetic metals, plain r²SCAN missed 22 measured heats of solution by 0.13 eV on average and up to 0.5, 32 changes of volume by 0.6 Å³ and up to 3.8, with transition metals' the worst, and 18 bindings with a vacancy by 0.07 eV and up to 0.2, and all three heats at saturation were 0.3 to 0.7 eV too high; no compound was checked."}, "notes": ["One atom of Al took the place of one of Pd or S in a supercell of 64 atoms that repeats every 10.7 Å, and the atoms were relaxed in the fixed cell. Each of three unlike sites was calculated.", "An element's sites are numbered in the order in which the structure lists them."], "caution": "Some of these results are doubtful; see the notes after them.", "structure": {"cell": {"a": 7.357, "b": 5.353, "c": 6.41}, "sites": [["Pd", "4a", 0, 0, 0], ["Pd", "8g", 0.1942, 0.3451, 0.25], ["S", "4c", 0, 0.6918, 0.25]], "relaxed_in": "r²SCAN", "starting_structure": "a calculated one from the Materials Project"}, "values": {"replaces": "Pd", "site": ["Pd", "4a", 0, 0, 0], "heat_of_solution_from_its_element_eV": -1.16, "chemical_potential_of_the_replaced_atom_for_that_heat_from_its_element_eV": -0.06, "heat_of_solution_at_saturation_eV": 1.3, "change_of_volume_Å3_per_solute_atom": -0.3}, "ground_state": {"method": "r²SCAN", "program": "dft", "energy_above_hull_meV_per_atom": 0, "magnetic_order": "none"}, "notes_on_the_results": {"notes": ["Its heat of solution on Pd1 is −1.16 eV, counted from fcc Al (space group Fm-3m), so dissolving it gives off heat. That is for the growth of the host that favours the solute most, with a chemical potential, counted from the element at 0 K, of −0.06 eV for Pd, in equilibrium with solid Pd₁₆S₇ from the Materials Project. The heat would be −0.96 eV on S and −0.81 eV on Pd2, in the growth that favours each. So those differences needn't be site preferences. The Al prefers the site of Pd1 to that of S by 0.36 eV where the host is grown poorest in Pd, and the site of Pd1 to that of S by 0.15 eV where it is poorest in S. At saturation the heat on Pd1 is 1.30 eV, with chemical potentials, counted from the elements at 0 K, of −2.46 eV for Al and −0.06 eV for Pd, in equilibrium with solid Pd₁₆S₇ from the Materials Project and solid Pd₅Al from the Materials Project. The higher the heat at saturation, the less dissolves.", "With the Al on Pd1, relaxing moves the nearest atoms: 2 S by 0.18 Å outwards. The Al stays on the site, and as nearest neighbours has 2 S at 2.48 Å and 8 Pd at 2.69 Å. By the cell's stress and the host's bulk modulus, each atom of Al would shrink the crystal by 0.3 Å³, or 2% of a mean atom's volume. This state has no moments, and no run started with one on the solute.", "On S the Al would change the volume by +0.4 Å³, ends 0.82 Å off the site, and has 7 Pd at 2.38 to 2.63 Å. On Pd2 it would change the volume by +0.5 Å³, and has 2 S at 2.51 to 2.55 Å and 7 Pd at 2.65 to 2.82 Å.", "No site between the atoms was calculated. Each cell was relaxed again after the Al had been pushed 0.3 Å off its place, so that no symmetry could hold it. That lowered the cell's energy by 0.18 eV for the lone Al on S, and the results above are for that form. A lower form may still have been missed. Zero-point motion and the entropy of vibrations are left out."]}, "run_times": {"this_property": ["Choice of a supercell: 2 s on 16 vCPUs (AMD EPYC).", "r²SCAN single point (8 atoms, 1,152 k-points): 7 s on 16 vCPUs (AMD EPYC).", "r²SCAN single point, 10 runs: from 11 s (8 atoms, 1,152 k-points) to 6.0 min (64 atoms, 144 k-points) on 16 vCPUs (AMD EPYC), summing to 22 min.", "r²SCAN relaxation in a fixed cell, 10 runs (64 atoms, 3×3×3 k-mesh): from 44 s (4 steps) to 3.3 min (6 steps) on 16 vCPUs (AMD EPYC), summing to 18 min.", "Together these used 11 vCPU-hours.", "Its runs, timed or not, include those on the perfect crystal, but not any shared ones behind its elements' energies and its competing phases."]}}